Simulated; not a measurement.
{"formula": "Sr3Np2PuN6", "space_group": "C2/m", "property": "magnetic ground state among collinear orders", "method": {"name": "r²SCAN", "program": "dft", "known_error": "On compounds of Ce, Yb and the actinides in our tests, it told rightly whether a magnet has a net moment or is an antiferromagnet in 29 of 41, and gave moments to 30 of 43 that have no magnetic order."}, "notes": ["The moments are spins alone, and a site's is that within a sphere whose radius is about 0.4 of its atom's shortest bond.", "A label such as N1 counts that element's sites, in the structure's order.", "The values with spin–orbit coupling rest on a further run, with no atom moved and the spins started along c. All the others leave it out. A small change in an actinide's spin doesn't show that the coupling matters little.", "The polarisation is averaged over about 0.1 eV.", "A partly filled 5f shell has several states in r²SCAN, and a calculation can end in one that is up to 0.1 eV per atom above the lowest, with another gap and another ranking of the magnetic orders. In our tests, r²SCAN's volumes for metals with moments on uranium, plutonium or americium ran from 6% too small to 15% too large.", "The moments on neptunium and plutonium are the spins alone, without the orbital moment, which opposes the spin and is usually as large or larger. The real moments on neptunium and plutonium, and their order, may be quite different, and in many such metals they vanish.", "r²SCAN can give a metal moments that are too large, or that the real one lacks, and can choose the wrong order."], "caution": "Some of these results are doubtful; see the notes after them.", "structure": {"cell": {"a": 15.751, "b": 3.573, "c": 7.287, "beta": 104.8}, "sites": [["Sr", "2a", 0, 0, 0], ["Sr", "4i", 0.3338, 0, 0.667], ["Np", "4i", 0.3335, 0, 0.1669], ["Pu", "2c", 0, 0, 0.5], ["N", "4i", 0.1581, 0, 0.6122], ["N", "4i", 0.178, 0, 0.0576], ["N", "4i", 0.4861, 0, 0.2681]], "relaxed_in": "r²SCAN", "starting_structure": "a calculated one from the Alexandria database"}, "values": {"magnetic_order": "ferromagnetic", "kind_of_order_is_decided_in_this_method": true, "net_moment_μB_per_formula_unit": 10.0, "magnetisation_T": 0.59, "site_moments_μB": {"Np": 2.58, "Pu": 3.96, "N1": -0.16, "N2": -0.17, "N3": -0.16}, "spin_polarisation_at_fermi_level_percent": 100, "whole_band_gap_of_the_insulating_spin_eV": 1.66, "with_spin_orbit": {"sizes_of_spin_moments_μB": {"Np": 2.39, "Pu": 3.76, "N": 0.15}, "net_spin_moment_μB_per_formula_unit": 9.58}, "without_it_on_the_same_k_points": {"sizes_of_spin_moments_μB": {"Np": 2.58, "Pu": 3.96, "N": 0.17}, "net_spin_moment_μB_per_formula_unit": 10.0}, "list_of_orders": [{"order": "parallel spins", "energy_meV_per_magnetic_atom": 0}, {"order": "spins opposed in none of the Np–Pu pairs at 3.57 Å, none of the Np–Np pairs at 3.57 Å and all at 6.32 Å", "energy_meV_per_magnetic_atom": 5.4}, {"order": "spins opposed in none of the Np–Pu pairs at 3.57 Å, half of the Np–Np pairs at 3.57 Å and all at 6.32 Å", "energy_meV_per_magnetic_atom": 36}, {"order": "spins opposed in all of the Np–Pu pairs at 3.57 Å, none of the Np–Np pairs at 3.57 Å and all at 6.32 Å", "energy_meV_per_magnetic_atom": 94}, {"order": "Np opposed to Pu (spins opposed in all of the Np–Pu pairs at 3.57 Å, none of the Np–Np pairs at 3.57 Å and none at 6.32 Å)", "energy_meV_per_magnetic_atom": 95}]}, "ground_state": {"method": "r²SCAN", "program": "dft", "energy_above_hull_meV_per_atom": 2}, "notes_on_the_results": {"notes": ["By their coarse meshes of k-points, the list's energies can be several meV off.", "This is the lowest state found from 13 collinear starts. The list's distances and energies, per Np or Pu atom, are from rougher runs with fewer k-points, on the structure relaxed from parallel spins. With the full k-points, and relaxed only where that promised a gain, the best other state lies 5.7 meV per Np or Pu atom higher. The list leaves out further states, from +37 up.", "It is a half-metal, with its gap in the minority spin. DFT can miss strong correlation in the 5f bands of neptunium and plutonium, so the real states at the Fermi level may be quite different.", "Spin–orbit coupling takes the ground state's density of states at the Fermi level from 0.35 to 0.43 per eV per atom."]}}